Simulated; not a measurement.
{"formula": "Li3BaCrN3", "space_group": "R-3", "property": "effective masses", "method": {"name": "r²SCAN without spin–orbit coupling or phonons, as the bare bands' conductivity masses, averaged over each edge's carriers at 300 K", "program": "The DFT code and BoltzTraP2 26.3.1"}, "notes": ["A carrier's mass is the harmonic mean over directions.", "The distance to the next band is the least at one k-point, among the states within 0.1 eV of the edge.", "The masses are averaged over magnetic domains.", "The moments are held in their order, which a real crystal may have lost at 300 K. Another order, even of nearly the same energy, can halve or double a heavy mass.", "The remaining notes are on the crystal's structure and ground state.", "r²SCAN can choose the wrong magnetic order, or give one to a crystal that really has none.", "r²SCAN puts the magnetic metals Cr, Fe and Co too low in energy beside many of their compounds, so this crystal's energy above the hull may be too high."], "caution": "Some of these results are doubtful; see the notes after them.", "values": {"electron_mass_mₑ": 4.6, "electron_masses_by_direction_mₑ": {"in the ab plane": 4.2, "along c": 5.7}, "electron_density_of_states_mass_mₑ": 5.3, "effective_density_of_conduction_states_at_300_K_per_cm3": 3.1e+20, "distance_to_the_next_conduction_band_of_its_spin_eV": 0.04, "hole_mass_mₑ": 2.6, "hole_masses_by_direction_mₑ": {"in the ab plane": 2.5, "along c": 2.8}, "hole_density_of_states_mass_mₑ": 2.6, "effective_density_of_valence_states_at_300_K_per_cm3": 1.1e+20, "distance_to_the_next_valence_band_of_its_spin_eV": 0.02}, "structure": {"cell": {"a": 5.906, "c": 19.764}, "sites": [["Li", "18f", 0.0257, 0.3905, 0.3679], ["Ba", "6c", 0, 0, 0.162], ["Cr", "6c", 0, 0, 0.4324], ["N", "18f", 0.0068, 0.2861, 0.5951]], "relaxed_in": "r²SCAN", "starting_structure": "a guess, made by putting other elements into a structure that a learned potential had relaxed, and scaling its cell"}, "ground_state": {"method": "r²SCAN", "program": "dft", "energy_above_hull_meV_per_atom": 54, "magnetic_order": "antiferromagnetic"}, "notes_on_the_results": {"notes": ["The gap of these bands, 0.30 eV, is well under HSE06's, 1.56, but HSE06 can overstate the gaps of such compounds, so either may be the nearer.", "The real crystal may be a metal, without these band edges.", "The magnetic cell is twice as large as the crystal's primitive cell. That folds the bands, so the next band can be the same one, brought from another wavevector.", "The remaining notes are on the crystal's structure and ground state.", "Without a U, the gap in r²SCAN of a compound with moments on an open d shell can be several times too narrow."], "on_the_method": {"known_error": "We have no test on magnets or on bands as narrow as its electrons', whose masses depend strongly on the functional, and whose real carriers often hop as small polarons."}}, "run_times": {"this_property": ["r²SCAN single point with band energies, 6 runs (32 atoms, 100 k-points, spin-polarised): from 13 s (bands at 1 k-point) to 1.8 min (bands at 320 k-points) on 16 vCPUs, summing to 5.3 min.", "BoltzTraP2, band interpolation and Boltzmann transport (32 atoms, 12 bands, 510 irreducible k-points): 8 s on 4 vCPUs (AMD EPYC).", "Together these used 85 vCPU-minutes."]}}